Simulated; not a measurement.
{"formula": "NbWO5", "space_group": "C2/c", "property": "band gap and magnetic moments under pressure", "method": {"name": "r²SCAN+U (U = 3 eV on W), from cells of slightly less and more volume with the shape and atoms relaxed, at 0 K", "program": "dft", "known_error": "In our tests of r²SCAN on nine mostly stiff crystals without moments, the gap's dE/d ln V was on average 1.0 eV from the measured one and its dE/dP 7 meV per GPa, though a soft crystal's error per GPa can be many times that, and those tests say nothing of a magnet's slopes."}, "notes": ["The slopes leave out spin–orbit coupling, which can change them.", "The remaining notes are on the crystal's structure and ground state.", "The gap in r²SCAN+U may be too narrow, but a U on Mo or W can also open a gap in a crystal that is really a metal.", "The magnetic orders were compared without spin–orbit coupling, which is strong on W, and can change which is lowest.", "r²SCAN+U can choose the wrong magnetic order, or give one to a crystal that really has none.", "A U can give moments to a compound with one d electron that really has none, as it does the metal SrVO₃, and VO₂, whose ions really pair."], "caution": "Some of these results are doubtful; see the notes after them.", "structure": {"cell": {"a": 8.444, "b": 6.241, "c": 7.198, "beta": 115.28}, "sites": [["Nb", "4e", 0, 0.4767, 0.25], ["W", "4a", 0, 0, 0], ["O", "4e", 0, 0.142, 0.25], ["O", "8f", 0.0183, 0.3141, 0.9511], ["O", "8f", 0.2438, 0.032, 0.633]], "relaxed_in": "r²SCAN+U (U = 3 eV on W)", "starting_structure": "a calculated one from the Alexandria database"}, "values": {"gap_slope_with_pressure_meV_per_GPa": -3.6, "gap_slope_with_log_volume_eV": 0.67, "least_direct_gap_slope_with_log_volume_eV": null, "log_moment_slope_with_log_volume": 0.39, "hydrostatic_bulk_modulus_GPa": 188}, "ground_state": {"method": "r²SCAN+U", "program": "dft", "energy_above_hull_meV_per_atom": 32, "band_gap_eV": 1.32, "band_gap_with_spin_orbit_eV": 1.25, "magnetic_order": "antiferromagnetic"}, "notes_on_the_results": {"notes": ["With 2% less and more volume (steps of 0.02 in ln V), and the shape and atoms relaxed, in the same magnetic order, the pressure changes by +4.03 and −3.51 GPa, which is a bulk modulus of 188 GPa. Each 1% of volume changes a by 0.35%, b by 0.19% and c by 0.57%, and the angles too.", "The r²SCAN+U gap changes by −10 meV when squeezed and by +17 meV when stretched, so dE/d ln V is 0.67 eV and dE/dP is −3.6 meV per GPa. The two sides differ, so that slope is rough.", "The least direct gap changes by −16 meV when squeezed and by +30 meV when stretched. Those make no single slope. The squeezed side alone gives a dE/d ln V of 0.80 eV and the stretched side 1.51, and neither counts as a result.", "The integral of the spin density's size, which is 0.16 μB per atom, changes by −0.77% when squeezed and by +0.80% when stretched, so d ln m/d ln V is 0.39.", "A small strain leads to a lower energy, so the structure may be unstable, and these results are for it with its symmetry kept.", "A slope of under 1 eV in the volume is within the method's error, so even its sign is unsure.", "The remaining notes are on the crystal's structure and ground state.", "One compound that might be among its lowest competing phases, W₈O₂₁ (from the Materials Project, space group Pbam, with 116 atoms in its primitive cell), went uncalculated, so the energy above the hull may be too low."]}, "run_times": {"this_property": ["r²SCAN+U relaxation in a fixed cell, 9 runs (28 atoms, 120 k-points, spin-polarised): from 95 s (4 steps) to 2.6 min (6 steps) on 16 vCPUs (AMD EPYC), summing to 18 min.", "r²SCAN+U single point with band energies, 3 runs (28 atoms, 120 k-points, spin-polarised): from 46 s (bands at 37 k-points) to 51 s (bands at 42 k-points) on 16 vCPUs (AMD EPYC), summing to 2.4 min.", "Together these used 5.4 vCPU-hours."]}}